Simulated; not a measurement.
{"material": "amorphous In₆₆Al₁₆Ga₁₁Sn₇ oxide", "nominal_atomic_percent": {"Al": 6.31, "Ga": 4.34, "In": 26.04, "O": 60.55, "Sn": 2.76}, "how_its_cells_were_made": "The learned potential PET-MAD-S 1.6 cooled 6 melts of about 100 atoms (starting temperature 3200 to 3600 K) at 69 to 79 K/ps, with its pressure corrected to DFT's, to 45% of their starting temperature, and then to 300 K in a few ps. VASP, in r²SCAN+rVV10 without spin, then relaxed each glass's atoms and volume at 0 K. Springs kept the hot anions from pairing. So fast a quench leaves more disorder than a real glass has, and the composition may really crystallise or unmix.", "cell": "Number 5 of 6. One cell's values scatter about the glass's.", "atoms_in_the_cell": {"Al": 6, "Ga": 4, "In": 26, "O": 60, "Sn": 3}, "structure": {"method": "A learned potential's quench, last relaxed in r²SCAN+rVV10 by our DFT code.", "cubic_cell_side_angstrom": 10.972, "positions_angstrom": {"Al": [[6.37, 6.47, 3.45], [2.89, 6.7, 7.5], [10.2, 5.4, 10.93], [10.96, 8.65, 4.37], [7.43, 10.75, 8.4], [5.74, 10.69, 3.35]], "Ga": [[6.34, 6.92, 0.32], [2.25, 4.69, 10.1], [5.27, 4.96, 9.04], [1.76, 2.17, 7.66]], "In": [[1.48, 10.58, 9.96], [10.07, 0.62, 1.43], [8.35, 8.93, 2.56], [3.63, 5.44, 1.68], [0.9, 7.66, 1.66], [5.58, 5.48, 6.0], [3.2, 7.75, 10.33], [6.15, 9.99, 0.17], [10.08, 8.93, 7.51], [3.79, 1.91, 5.05], [10.33, 2.68, 9.74], [3.82, 1.88, 10.37], [6.89, 2.37, 10.8], [3.48, 8.32, 4.42], [0.02, 2.73, 4.71], [8.6, 0.33, 4.99], [9.2, 5.77, 4.51], [6.6, 2.94, 4.0], [1.74, 5.71, 4.32], [2.66, 10.47, 2.21], [2.07, 2.63, 2.08], [6.2, 2.44, 7.26], [9.37, 8.69, 10.51], [1.44, 10.87, 5.52], [6.7, 8.83, 6.2], [10.96, 4.99, 7.5]], "O": [[3.2, 3.64, 0.63], [2.07, 6.29, 0.48], [6.73, 5.89, 9.84], [0.34, 4.69, 5.39], [6.97, 3.26, 1.91], [1.42, 9.36, 3.59], [2.06, 9.13, 0.59], [7.39, 1.5, 8.7], [10.54, 7.08, 0.18], [10.91, 7.0, 3.69], [8.83, 7.78, 8.68], [2.4, 0.98, 0.8], [5.11, 8.26, 10.9], [6.84, 5.04, 4.34], [1.91, 2.38, 5.86], [0.04, 2.47, 2.46], [9.38, 5.01, 1.43], [3.99, 5.68, 10.17], [3.18, 8.3, 8.29], [5.39, 3.17, 9.55], [2.32, 1.06, 3.66], [5.48, 0.96, 0.29], [9.37, 6.04, 6.61], [7.94, 7.2, 3.6], [3.57, 10.78, 9.64], [6.76, 7.01, 6.94], [8.91, 2.34, 0.25], [0.02, 9.32, 9.28], [5.22, 1.36, 3.61], [0.52, 4.18, 10.69], [10.96, 0.89, 10.54], [7.88, 10.18, 9.99], [4.38, 1.29, 7.07], [5.3, 7.26, 4.65], [2.6, 6.89, 5.79], [9.49, 4.98, 9.26], [2.68, 7.0, 2.92], [6.76, 4.49, 7.63], [9.18, 3.75, 4.1], [9.44, 9.47, 4.24], [2.78, 4.21, 3.29], [6.73, 10.14, 4.69], [5.09, 3.45, 5.56], [8.77, 1.24, 2.92], [6.87, 10.29, 2.07], [2.53, 2.99, 9.09], [5.6, 6.18, 1.88], [3.38, 9.97, 5.78], [10.97, 2.9, 7.81], [4.35, 9.65, 3.01], [1.78, 0.29, 7.72], [10.1, 9.52, 1.44], [5.87, 9.96, 7.84], [7.47, 1.94, 5.63], [7.73, 8.0, 0.75], [1.65, 5.79, 8.44], [0.47, 8.94, 6.03], [8.4, 10.14, 7.01], [10.58, 0.87, 5.4], [4.27, 5.61, 7.57]], "Sn": [[8.02, 6.03, 8.21], [3.85, 10.37, 7.7], [8.98, 3.25, 2.15]]}}, "density": {"method": "The volume that VASP's r²SCAN+rVV10 gave after the learned potential's quench.", "known_error": "It was 4% from the measured density (root mean square) in 45 oxide glasses and dense films.", "g_per_cm3": 5.96}, "thermal_conductivity": {"method": "Calculated by the harmonic theory of Allen and Feldman, in r²SCAN+rVV10 without spin, by our plane-wave PAW DFT code. That relaxed the cell's atoms again at its volume, to 0.003 eV/Å, and found its force constants by perturbation theory, at 500 eV and Γ. They were interpolated to 4×4×4 wavevectors, with the long-ranged forces of the Born charges. A mode's diffusivity sums its couplings to the others by the heat flux, and we gave that sum's delta function a Gaussian's standard deviation of 1.1 meV, which is four spacings of the lower half of the modes. The modes have Bose–Einstein statistics, and the structure is frozen at every temperature. Anharmonicity, the long free paths of sound waves, any electrons' heat and a film's interfaces are left out.", "known_error": "It usually reads low, and it failed its check on films. For about 55 bulk oxide glasses at room temperature, it gave a median 0.8 of the measured value, and 0.65 to 1.1 for eight in ten. About a quarter of those were measured as diffusivities, which we multiplied by our own heat capacities. For 19 oxide and nitride films the median was 0.8 too, but that range was 0.5 to 1.6, and it predicted the changes between one laboratory's films no better than assuming none. In–Zn and In–Ga–Zn oxides read 0.45 to 0.75, and no oxide of Hf or Zr could be checked. Other temperatures are nearly unchecked, and the cold values can be much lower still, as Si₃N₄'s was at 100 K.", "at_300_k_w_per_m_k": 0.701, "along_x_y_and_z_at_300_k_w_per_m_k": [0.682, 0.727, 0.693], "by_temperature_w_per_m_k": {"100 K": 0.403, "150 K": 0.523, "200 K": 0.605, "250 K": 0.662, "300 K": 0.701, "400 K": 0.749, "500 K": 0.775, "600 K": 0.791}}, "dielectric_response": {"method": "Perturbation theory in r²SCAN+rVV10 by our DFT code, on a shifted 2×2×2 mesh, with the ions' part from the harmonic modes at Γ. One soft mode can dominate that part in a cell.", "known_error": "These weren't themselves checked against measurements. In 356 oxide cells both constants were a median 2% above those of a method in VASP, whose static constant erred by about 25% against measured oxides. That one was 1.6 to 1.8 times too high for five of nine films with much La or Zr, and only 0.4 to 0.6 of the four highest measured constants, those of Nb₂O₅, SrTa₂O₆, LaLuO₃ and a bismuth borate.", "electronic_dielectric_constant": 3.97, "static_dielectric_constant": 14.1, "mean_born_charges_e": {"Al": 2.66, "Ga": 2.99, "In": 3.21, "O": -2.05, "Sn": 3.95}}, "run_times": ["r²SCAN+rVV10 relaxation, perturbation theory with a field and Allen–Feldman sums in our DFT code (99 atoms): 622 s on 16 vCPUs (AMD EPYC)."]}